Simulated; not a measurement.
{"material": "amorphous SiO₂/largely crystalline HfO₂ with an oxide layer of 50% Al and 50% Ra", "family": "dipole layers between amorphous silica and largely crystalline hafnia", "design": {"dopant": "Ra", "codopant": "Al", "share": 50}, "added_cations_1e14_per_cm2": {"Al": 3.63, "Ra": 3.63}, "method": "Learned potentials made this structure. NEP89 quenched the two films, and PET-MAD relaxed them, and then, with every mass set to 25 u, melted the middle of the stack at 5000 K, held it at 3200 K for 4.5 ps, cooled it to 1400 K in 9 ps and then to 100 K, and relaxed it. r²SCAN at 500 eV (PAW, Γ point, dipole correction) then relaxed it for up to 12 steps, towards 0.12 eV/Å. Atoms tagged 0 stayed where the potentials put them, and those tagged 2 moved as one body. The undoped stacks' and crystalline oxides' values were calculated beforehand in the DFT code, with the same PAW files. A threshold shift is the vacuum step of a blank, which is the same stack with a layer of HfO₂, less this stack's.", "check_against_measurements": "This method missed its check: for six elements, differences between mean shifts were 0.32 V off, where 0.25 was allowed and predicting no change gives 0.44. That supports a large change's direction, and not its size. The other quantities are unchecked. Measured with Al alone, in other stacks: +40 mV for each 10¹⁴/cm² (Suarez-Segovia et al., IEEE Electron Device Letters), and +0.12 V for 0.56 nm of its oxide (Zheng et al., IEEE Transactions on Electron Devices, 2022). No measured shift was compared for Ra.", "limits": "There is no silicon channel, gate metal or fixed charge, and the layer was put at the interface by hand. The potentials have no explicit long-range electrostatics. PET-MAD's energies favour large dipoles more than r²SCAN's do, so it probably exaggerates differences between layers. The slab's free faces can set its gap. The melt's height is fixed by an assumed volume for each oxide, which the added thickness mostly repeats.", "note": "This is one small glass. Its step scatters from glass to glass by 0.6 to 1.2 V, depending on the layer, so only the mean of many is a prediction. A state's shares are as the DFT code divides it among the atoms, and another division would give other shares.", "zero_of_the_shifts": "The blank only adds HfO₂ to HfO₂, which should shift nothing, yet its vacuum step lies 0.26 ± 0.05 V from that of the stack with no layer, for an unknown cause. So the zero of these shifts is unsure by about that much, and those from the blank were mostly more negative than the measured ones.", "threshold_shift_of_all_cells_V": {"mean": -0.494, "standard_error": 0.077, "cells": 127, "mean_from_the_stack_with_no_layer": -0.227}, "r2SCAN": {"vacuum_step_hafnia_less_silica_eV": -0.435, "slab_gap_eV": 4.164, "highest_filled_state_shares": {"O": 0.94, "Si": 0.0, "Hf": 0.01, "Ra": 0.02, "Al": 0.03}, "lowest_empty_state_shares": {"O": 0.4, "Si": 0.0, "Hf": 0.59, "Ra": 0.01, "Al": 0.0}, "threshold_shift_V": -1.255, "largest_force_left_eV_per_angstrom": 0.107, "dopants": {"Al": {"effective_coordination_number": 4.09, "oxygen_bond_angstrom": 1.774, "share_of_its_oxygens_on_Si": 0.2, "share_of_its_oxygens_on_Hf": 0.73}, "Ra": {"effective_coordination_number": 6.84, "oxygen_bond_angstrom": 2.861, "share_of_its_oxygens_on_Si": 0.48, "share_of_its_oxygens_on_Hf": 0.56}}, "Si_O_Si_bridges": 45, "oxygens_on_one_Si": 6, "O_O_bonds": 0}, "structure_from_the_learned_potentials": {"cell_angstrom": [10.5, 10.5, 29.0], "elements": "O O O O O O O O O Si O O Si Si O Si Si Si O O O O O O O Si O O O O O Si O O O O O O O O O O Si Si Si O Si O O O Si O O O Si Si O O Si Si Si O Si O Si Si O O Si O Si Si O Hf O O O O O O O Hf Hf O O O Hf Hf O Hf O O O Hf Hf O Hf O O O Hf O O O O O O Hf O O O O Hf O O Hf O Hf Hf O O O O Hf O Hf O O O O O Hf O Hf Hf O Hf Hf O Hf O Hf O O O O Ra Ra Al O O O Ra O O O O O Ra Al Al Al", "tags": "100100010010101110101101110110001101111000110010000000101110111110110000222121121221112121122211111112121211212221111122122112111222221221222122111111111111111111", "positions_angstrom": [[2.775, 2.07, 10.316], [7.977, 2.748, 6.849], [0.426, 9.484, 7.431], [1.16, 8.367, 11.27], [2.584, 2.646, 5.721], [4.185, 0.449, 6.183], [9.515, 9.741, 5.245], [1.621, 5.564, 9.884], [2.039, 4.202, 7.748], [7.746, 1.691, 8.044], [9.979, 10.132, 12.222], [6.371, 1.012, 7.588], [2.337, 0.789, 9.434], [0.568, 9.525, 5.805], [5.862, 7.53, 13.003], [5.305, 5.103, 9.64], [1.221, 5.218, 11.412], [9.56, 9.828, 8.219], [5.51, 0.714, 10.169], [1.297, 8.131, 5.308], [8.364, 6.154, 10.159], [6.378, 2.318, 12.074], [8.597, 4.931, 5.608], [8.588, 8.007, 12.058], [7.634, 2.014, 9.672], [2.403, 2.381, 11.869], [0.085, 3.268, 6.22], [7.968, 5.601, 12.827], [5.482, 6.276, 10.741], [8.351, 9.051, 7.464], [9.152, 0.88, 8.049], [5.559, 10.349, 6.841], [3.817, 2.844, 12.615], [10.274, 5.791, 11.798], [2.138, 6.81, 7.483], [0.938, 0.336, 10.089], [9.61, 9.226, 9.726], [5.504, 4.602, 13.243], [1.385, 3.665, 11.862], [9.245, 4.48, 8.191], [2.243, 1.184, 7.874], [7.773, 6.522, 7.559], [8.781, 6.412, 11.712], [2.134, 7.693, 12.398], [9.147, 3.828, 6.683], [1.614, 5.299, 5.425], [5.228, 3.501, 12.124], [8.038, 7.598, 5.222], [1.598, 0.23, 5.472], [6.657, 4.666, 8.818], [1.607, 3.85, 6.229], [4.051, 5.562, 8.741], [10.165, 6.702, 6.588], [6.602, 9.758, 5.701], [6.847, 1.281, 10.89], [1.216, 6.734, 6.148], [2.007, 1.143, 12.768], [1.74, 8.135, 13.866], [4.92, 9.813, 9.589], [2.69, 1.112, 6.304], [5.136, 7.598, 11.58], [2.234, 6.06, 12.36], [8.49, 9.539, 12.636], [5.61, 8.774, 10.593], [0.219, 9.613, 10.858], [8.066, 5.465, 8.739], [4.952, 3.846, 10.577], [7.504, 0.046, 11.749], [8.619, 6.443, 6.186], [5.19, 9.317, 8.072], [2.451, 5.576, 8.496], [8.099, 9.102, 5.852], [5.665, 4.005, 21.961], [4.195, 7.506, 23.348], [2.9, 2.259, 23.723], [4.363, 5.746, 19.664], [5.342, 9.256, 23.774], [5.742, 9.573, 15.973], [4.946, 8.007, 18.301], [8.195, 4.007, 21.771], [4.485, 2.653, 19.054], [6.782, 5.756, 22.252], [1.531, 2.259, 22.248], [0.462, 8.794, 16.412], [7.453, 7.95, 17.599], [4.179, 0.139, 18.157], [1.532, 9.258, 22.246], [0.888, 5.825, 18.194], [0.093, 2.256, 23.775], [2.854, 0.403, 19.673], [7.524, 5.752, 19.974], [2.9, 9.26, 23.721], [2.899, 5.762, 23.722], [4.195, 0.506, 23.351], [8.29, 3.898, 19.594], [3.951, 6.797, 15.918], [3.311, 4.107, 19.735], [7.154, 3.502, 17.987], [9.524, 2.089, 19.484], [1.927, 2.28, 20.096], [2.122, 7.746, 15.856], [2.945, 7.508, 21.764], [4.236, 9.37, 20.247], [5.34, 5.755, 23.774], [6.653, 0.531, 18.207], [8.15, 5.759, 23.727], [2.097, 7.627, 18.09], [7.711, 10.346, 16.216], [0.415, 4.008, 21.962], [9.17, 10.422, 17.65], [0.416, 7.508, 21.961], [0.094, 9.258, 23.774], [9.446, 7.507, 23.354], [8.239, 9.665, 14.227], [7.033, 2.208, 20.158], [5.734, 7.555, 16.495], [4.203, 1.58, 15.536], [0.366, 9.145, 18.367], [4.194, 4.005, 23.352], [8.195, 0.507, 21.769], [3.026, 9.58, 15.691], [8.151, 2.259, 23.728], [8.197, 7.506, 21.769], [0.641, 2.491, 18.281], [1.794, 5.786, 20.078], [6.782, 2.258, 22.254], [9.452, 9.292, 19.889], [1.706, 9.253, 20.069], [1.172, 5.911, 16.22], [2.945, 0.508, 21.765], [5.667, 0.508, 21.961], [9.448, 0.506, 23.352], [0.416, 0.507, 21.957], [1.53, 5.759, 22.248], [3.418, 7.515, 19.686], [5.342, 2.256, 23.778], [6.783, 9.257, 22.251], [8.349, 0.428, 19.568], [5.669, 7.506, 21.96], [9.445, 4.007, 23.355], [8.151, 9.26, 23.726], [8.167, 7.616, 19.457], [2.942, 4.008, 21.767], [0.092, 5.758, 23.776], [6.916, 9.27, 20.052], [0.367, 2.573, 16.363], [3.224, 4.013, 15.438], [0.623, 0.411, 14.839], [6.095, 2.235, 18.614], [9.966, 7.179, 18.644], [1.359, 0.533, 18.221], [2.095, 4.027, 18.092], [4.601, 0.101, 13.402], [3.633, 8.115, 11.938], [7.727, 1.583, 15.596], [9.914, 4.383, 18.446], [3.326, 10.028, 9.701], [6.66, 6.138, 15.37], [8.579, 4.047, 15.738], [6.487, 6.013, 13.645], [4.192, 0.112, 16.429], [5.473, 9.598, 18.982]]}, "structure_after_r2SCAN": {"cell_angstrom": [10.5, 10.5, 29.0], "elements": "O O O O O O O O O Si O O Si Si O Si Si Si O O O O O O O Si O O O O O Si O O O O O O O O O O Si Si Si O Si O O O Si O O O Si Si O O Si Si Si O Si O Si Si O O Si O Si Si O Hf O O O O O O O Hf Hf O O O Hf Hf O Hf O O O Hf Hf O Hf O O O Hf O O O O O O Hf O O O O Hf O O Hf O Hf Hf O O O O Hf O Hf O O O O O Hf O Hf Hf O Hf Hf O Hf O Hf O O O O Ra Ra Al O O O Ra O O O O O Ra Al Al Al", "tags": "100100010010101110101101110110001101111000110010000000101110111110110000222121121221112121122211111112121211212221111122122112111222221221222122111111111111111111", "positions_angstrom": [[2.761, 2.144, 10.234], [7.977, 2.748, 6.849], [0.426, 9.484, 7.431], [1.197, 8.354, 11.121], [2.584, 2.646, 5.721], [4.185, 0.449, 6.183], [9.515, 9.741, 5.245], [1.585, 5.579, 9.848], [2.039, 4.202, 7.748], [7.746, 1.691, 8.044], [10.014, 10.116, 12.171], [6.371, 1.012, 7.588], [2.341, 0.813, 9.432], [0.568, 9.525, 5.805], [5.879, 7.555, 12.959], [5.31, 5.108, 9.633], [1.212, 5.24, 11.384], [9.56, 9.828, 8.219], [5.52, 0.742, 10.161], [1.297, 8.131, 5.308], [8.391, 6.162, 10.133], [6.35, 2.336, 12.061], [8.597, 4.931, 5.608], [8.579, 8.015, 11.995], [7.638, 2.035, 9.664], [2.383, 2.418, 11.796], [0.085, 3.268, 6.22], [7.957, 5.593, 12.77], [5.539, 6.303, 10.688], [8.351, 9.051, 7.464], [9.152, 0.88, 8.049], [5.559, 10.349, 6.841], [3.769, 2.886, 12.571], [10.288, 5.841, 11.788], [2.138, 6.81, 7.483], [0.925, 0.336, 10.015], [9.598, 9.214, 9.708], [5.478, 4.646, 13.206], [1.341, 3.685, 11.809], [9.245, 4.48, 8.191], [2.243, 1.184, 7.874], [7.773, 6.522, 7.559], [8.784, 6.428, 11.689], [2.167, 7.716, 12.272], [9.147, 3.828, 6.683], [1.614, 5.299, 5.425], [5.2, 3.514, 12.122], [8.038, 7.598, 5.222], [1.598, 0.23, 5.472], [6.657, 4.666, 8.818], [1.607, 3.85, 6.229], [4.051, 5.562, 8.741], [10.165, 6.702, 6.588], [6.602, 9.758, 5.701], [6.857, 1.304, 10.892], [1.216, 6.734, 6.148], [1.981, 1.117, 12.576], [1.774, 8.256, 13.696], [4.939, 9.839, 9.59], [2.69, 1.112, 6.304], [5.186, 7.618, 11.526], [2.254, 6.08, 12.29], [8.524, 9.542, 12.585], [5.679, 8.812, 10.568], [0.237, 9.611, 10.806], [8.066, 5.465, 8.739], [4.942, 3.868, 10.571], [7.537, 0.077, 11.726], [8.619, 6.443, 6.186], [5.19, 9.317, 8.072], [2.451, 5.576, 8.496], [8.099, 9.102, 5.852], [5.759, 4.198, 21.722], [4.29, 7.699, 23.109], [2.994, 2.452, 23.484], [4.447, 5.896, 19.417], [5.436, 9.448, 23.535], [5.787, 9.722, 15.733], [5.06, 8.133, 18.108], [8.289, 4.2, 21.532], [4.529, 2.726, 18.924], [6.876, 5.948, 22.013], [1.625, 2.452, 22.009], [0.519, 8.929, 16.247], [7.542, 8.308, 17.39], [4.284, 0.26, 17.919], [1.626, 9.45, 22.007], [0.952, 6.004, 17.971], [0.187, 2.448, 23.536], [2.977, 0.609, 19.429], [7.607, 5.957, 19.727], [2.995, 9.453, 23.482], [2.993, 5.955, 23.483], [4.289, 0.698, 23.112], [8.339, 4.089, 19.328], [4.039, 7.009, 15.689], [3.388, 4.267, 19.508], [7.164, 3.681, 17.765], [9.586, 2.293, 19.251], [1.993, 2.473, 19.878], [2.196, 7.928, 15.677], [3.04, 7.7, 21.525], [4.333, 9.546, 20.024], [5.434, 5.948, 23.535], [6.743, 0.707, 17.986], [8.244, 5.951, 23.488], [2.194, 7.794, 17.883], [7.792, 10.432, 16.076], [0.509, 4.201, 21.723], [9.304, 10.621, 17.475], [0.51, 7.701, 21.722], [0.188, 9.45, 23.535], [9.54, 7.7, 23.115], [8.305, 9.621, 14.164], [7.106, 2.388, 19.925], [5.806, 7.723, 16.282], [4.348, 1.757, 15.348], [0.45, 9.351, 18.176], [4.288, 4.198, 23.113], [8.29, 0.7, 21.53], [3.072, 9.774, 15.501], [8.246, 2.452, 23.49], [8.291, 7.699, 21.53], [0.727, 2.683, 18.059], [1.888, 5.971, 19.857], [6.877, 2.45, 22.015], [9.535, 9.485, 19.704], [1.813, 9.452, 19.843], [1.234, 6.103, 16.016], [3.039, 0.701, 21.526], [5.761, 0.7, 21.723], [9.542, 0.699, 23.113], [0.511, 0.7, 21.719], [1.625, 5.952, 22.009], [3.508, 7.68, 19.463], [5.436, 2.449, 23.539], [6.877, 9.45, 22.012], [8.438, 0.63, 19.345], [5.763, 7.699, 21.722], [9.539, 4.2, 23.116], [8.245, 9.453, 23.488], [8.259, 7.826, 19.228], [3.037, 4.2, 21.528], [0.187, 5.95, 23.537], [6.999, 9.464, 19.841], [0.538, 2.81, 16.151], [3.242, 4.166, 15.276], [0.585, 0.573, 14.759], [6.144, 2.392, 18.4], [10.043, 7.376, 18.441], [1.477, 0.729, 17.989], [2.178, 4.221, 17.885], [4.5, 0.097, 13.222], [3.663, 8.104, 11.789], [8.023, 1.632, 15.381], [9.972, 4.571, 18.209], [3.348, 10.069, 9.71], [6.752, 6.238, 15.301], [8.725, 4.145, 15.507], [6.489, 6.037, 13.607], [4.287, 0.287, 16.2], [5.571, 9.742, 18.756]]}, "run_times": ["melt and quench of 2 cells with the learned potential PET-MAD, 64 runs (162 atoms): 1,942 to 4,843 s each on 4 vCPUs (AMD EPYC, Intel Xeon).", "r²SCAN relaxation, 128 runs (162 atoms): 213 to 3,487 s each on 16 vCPUs (AMD EPYC, Intel Xeon).", "HSE06 single point, 4 runs (162 atoms): 489 to 642 s each on 16 vCPUs (AMD EPYC)."]}